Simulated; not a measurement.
{"material": "amorphous SiO₂/largely crystalline HfO₂ with an oxide layer of Eu", "family": "dipole layers between amorphous silica and largely crystalline hafnia", "design": {"dopant": "Eu", "codopant": null, "share": 50}, "added_cations_1e14_per_cm2": {"Eu": 7.26}, "method": "Learned potentials made this structure. NEP89 quenched the two films, and PET-MAD relaxed them, and then, with every mass set to 25 u, melted the middle of the stack at 5000 K, held it at 3200 K for 4.5 ps, cooled it to 1400 K in 9 ps and then to 100 K, and relaxed it. r²SCAN in VASP at 420 eV (PAW, Γ point, dipole correction) then relaxed it for up to 12 steps, towards 0.12 eV/Å. Atoms tagged 0 stayed where the potentials put them, and those tagged 2 moved as one body. A threshold shift is the vacuum step of a blank, which is the same stack with a layer of HfO₂, less this stack's. The learned potential is poor for open 4f shells, so it melted Y in place of Eu, and only the DFT relaxation tells the two apart. There Eu is trivalent, with its 4f electrons held in the core, so their levels are left out of the gap. Our DFT code has no PAW file of Eu, Gd or Yb with 4f in the core, so VASP calculated these cells. The undoped ones are our DFT code's.", "check_against_measurements": "This method missed its check: for six elements, differences between mean shifts were 0.32 V off, where 0.25 was allowed and predicting no change gives 0.44. That supports a large change's direction, and not its size. The other quantities are unchecked. No measured shift was compared for Eu.", "limits": "There is no silicon channel, gate metal or fixed charge, and the layer was put at the interface by hand. The potentials have no explicit long-range electrostatics. PET-MAD's energies favour large dipoles more than r²SCAN's do, so it probably exaggerates differences between layers. The slab's free faces can set its gap. The melt's height is fixed by an assumed volume for each oxide, which the added thickness mostly repeats.", "note": "This is one small glass. Its step scatters from glass to glass by 0.6 to 1.2 V, depending on the layer, so only the mean of many is a prediction. A state's shares are of its weight inside VASP's PAW spheres, and another division would give other shares.", "zero_of_the_shifts": "The blank only adds HfO₂ to HfO₂, which should shift nothing, yet its vacuum step lies 0.26 ± 0.05 V from that of the stack with no layer, for an unknown cause. So the zero of these shifts is unsure by about that much, and those from the blank were mostly more negative than the measured ones.", "threshold_shift_of_all_cells_V": {"mean": -0.406, "standard_error": 0.071, "cells": 128, "mean_from_the_stack_with_no_layer": -0.141}, "r2SCAN": {"vacuum_step_hafnia_less_silica_eV": -1.455, "slab_gap_eV": 4.112, "highest_filled_state_shares": {"O": 0.84, "Si": 0.0, "Hf": 0.03, "Eu": 0.14}, "lowest_empty_state_shares": {"O": 0.15, "Si": 0.0, "Hf": 0.85, "Eu": 0.0}, "threshold_shift_V": -0.095, "largest_force_left_eV_per_angstrom": 0.838, "dopants": {"Eu": {"effective_coordination_number": 5.51, "oxygen_bond_angstrom": 2.33, "share_of_its_oxygens_on_Si": 0.47, "share_of_its_oxygens_on_Hf": 0.62}}, "Si_O_Si_bridges": 41, "oxygens_on_one_Si": 14, "O_O_bonds": 0}, "structure_from_the_learned_potentials": {"cell_angstrom": [10.5, 10.5, 29.0], "elements": "O O Si O O O O O O O Si O O O Si Si O O Si Si O O Si Si O O Si O Si Si O Si Si Si Si Si O Si Si O Si O Si O O O O O Si O O O O O O Si O O O O O O O Si O O Si O O O O O Hf O O Hf O O O O O Hf Hf Hf O Hf O O O O Hf O O O Hf O O Hf Hf O O O O O O O Hf O O O Hf Hf Hf O O O O O O O O Hf O O O Hf Hf Hf O Hf O Hf O O Hf O O O O Hf Hf Hf O O O Eu O Eu Eu Eu O O O O O O Eu O O Eu Eu Eu O O", "tags": "01011101001011010000100101111100011100000000010100001111011111011111100021121221221111222221221111221121121221112112212122112112122221121122122111111111111111111111", "positions_angstrom": [[8.918, 8.432, 8.189], [3.27, 0.438, 12.133], [9.775, 1.052, 6.955], [7.518, 9.737, 9.889], [5.012, 4.758, 16.306], [5.554, 0.53, 10.886], [4.837, 8.443, 7.786], [7.378, 8.901, 14.137], [6.283, 1.078, 8.402], [0.777, 1.049, 6.368], [3.935, 8.779, 15.786], [5.702, 6.305, 5.358], [0.455, 0.611, 11.082], [4.819, 6.763, 9.794], [7.134, 6.383, 6.23], [2.859, 1.716, 13.11], [3.78, 4.45, 5.103], [2.109, 9.531, 5.243], [1.842, 8.138, 6.084], [5.511, 2.351, 7.757], [4.44, 8.664, 11.707], [2.535, 3.349, 7.057], [4.111, 5.93, 5.754], [8.658, 3.366, 10.216], [6.579, 3.515, 7.534], [0.535, 9.335, 13.112], [0.392, 1.556, 9.785], [5.479, 1.996, 16.414], [4.203, 10.157, 11.07], [8.606, 8.512, 9.773], [4.159, 5.885, 7.378], [8.142, 3.76, 7.256], [2.794, 3.078, 8.626], [10.129, 9.999, 11.942], [4.456, 7.028, 11.35], [8.004, 10.389, 14.085], [8.94, 2.442, 6.655], [2.239, 0.499, 5.941], [9.228, 8.556, 6.598], [8.087, 7.658, 5.828], [5.133, 6.892, 8.221], [8.111, 5.044, 6.231], [3.501, 2.99, 5.792], [4.367, 2.756, 8.826], [4.866, 2.257, 6.282], [10.41, 5.899, 11.744], [2.849, 6.98, 5.435], [8.235, 4.508, 11.266], [3.508, 9.333, 8.116], [3.264, 0.193, 7.222], [6.653, 6.576, 7.773], [2.259, 8.384, 7.653], [8.22, 7.033, 10.349], [2.96, 6.542, 11.792], [8.752, 0.099, 12.617], [5.31, 0.978, 15.147], [0.204, 7.961, 6.141], [2.368, 4.366, 9.458], [7.753, 1.998, 10.333], [2.516, 9.335, 15.243], [4.055, 1.674, 14.346], [10.248, 2.95, 10.417], [8.663, 4.085, 8.767], [6.833, 0.706, 9.892], [3.486, 9.826, 9.649], [9.089, 0.166, 15.214], [8.811, 6.04, 11.541], [1.858, 1.842, 9.191], [9.812, 8.919, 10.771], [9.102, 10.183, 6.346], [2.8, 1.732, 5.01], [9.939, 0.973, 8.575], [10.358, 8.077, 23.563], [5.101, 0.008, 20.223], [8.65, 5.297, 20.302], [6.857, 2.829, 23.566], [1.574, 8.069, 19.259], [1.61, 4.123, 23.938], [3.357, 1.354, 22.176], [4.958, 7.955, 19.753], [10.356, 9.329, 21.98], [3.357, 2.828, 23.564], [5.138, 0.95, 18.334], [10.44, 9.188, 19.843], [1.426, 1.805, 16.656], [8.634, 6.485, 18.431], [8.608, 1.684, 23.99], [3.357, 6.605, 22.178], [6.858, 6.604, 22.178], [8.606, 9.372, 23.938], [8.608, 5.492, 22.465], [8.58, 10.439, 20.324], [10.358, 6.607, 22.174], [1.606, 1.682, 23.988], [10.39, 3.412, 16.697], [9.816, 7.16, 16.988], [10.381, 10.445, 18.304], [10.405, 3.886, 19.946], [3.358, 8.078, 23.565], [5.107, 1.682, 23.989], [1.62, 10.467, 20.358], [4.514, 7.877, 14.553], [10.357, 1.355, 22.177], [1.532, 5.227, 20.391], [6.956, 7.595, 18.229], [5.108, 6.932, 23.99], [3.31, 9.051, 19.82], [6.856, 9.328, 21.981], [10.356, 4.079, 21.983], [6.921, 10.389, 18.256], [6.86, 8.991, 19.733], [8.536, 1.313, 18.675], [6.859, 8.077, 23.565], [1.684, 2.725, 20.108], [1.514, 4.501, 16.223], [5.103, 4.123, 23.938], [8.604, 4.124, 23.94], [5.127, 4.918, 20.176], [6.858, 1.355, 22.178], [3.591, 2.501, 18.466], [8.61, 6.932, 23.99], [5.107, 0.242, 22.465], [8.44, 2.45, 17.01], [4.927, 10.099, 15.984], [3.357, 4.078, 21.98], [3.173, 4.13, 19.843], [7.002, 3.98, 19.909], [1.606, 0.242, 22.462], [8.631, 2.736, 20.153], [5.107, 5.492, 22.465], [5.107, 9.372, 23.938], [8.606, 0.243, 22.465], [6.857, 4.077, 21.982], [3.705, 7.815, 17.071], [1.669, 1.275, 18.673], [1.605, 9.373, 23.936], [3.283, 10.409, 18.308], [10.201, 4.897, 18.173], [3.358, 9.327, 21.98], [10.358, 2.828, 23.566], [6.421, 7.201, 13.924], [1.606, 5.493, 22.465], [1.606, 6.932, 23.99], [7.177, 4.972, 18.121], [7.189, 6.17, 15.387], [9.489, 6.416, 14.842], [1.476, 1.452, 13.854], [0.722, 0.124, 15.258], [1.54, 6.559, 17.157], [3.387, 3.436, 16.373], [8.843, 7.954, 19.811], [2.837, 3.15, 12.424], [8.228, 6.574, 12.967], [1.155, 6.885, 14.901], [6.412, 2.311, 19.035], [5.553, 6.396, 12.319], [7.057, 3.968, 16.118], [9.229, 4.352, 15.37], [10.402, 2.382, 18.546], [5.145, 6.289, 17.961], [2.216, 7.956, 13.448], [1.716, 4.679, 11.381], [3.134, 5.276, 18.228], [6.657, 0.884, 14.257]]}, "structure_after_r2SCAN": {"cell_angstrom": [10.5, 10.5, 29.0], "elements": "O O Si O O O O O O O Si O O O Si Si O O Si Si O O Si Si O O Si O Si Si O Si Si Si Si Si O Si Si O Si O Si O O O O O Si O O O O O O Si O O O O O O O Si O O Si O O O O O Hf O O Hf O O O O O Hf Hf Hf O Hf O O O O Hf O O O Hf O O Hf Hf O O O O O O O Hf O O O Hf Hf Hf O O O O O O O O Hf O O O Hf Hf Hf O Hf O Hf O O Hf O O O O Hf Hf Hf O O O Eu O Eu Eu Eu O O O O O O Eu O O Eu Eu Eu O O", "tags": "01011101001011010000100101111100011100000000010100001111011111011111100021121221221111222221221111221121121221112112212122112112122221121122122111111111111111111111", "positions_angstrom": [[8.918, 8.432, 8.189], [3.294, 0.318, 12.135], [9.775, 1.052, 6.955], [7.47, 9.683, 9.876], [5.554, 5.457, 15.287], [5.576, 0.574, 10.874], [4.837, 8.443, 7.786], [7.13, 8.902, 13.514], [6.283, 1.078, 8.402], [0.777, 1.049, 6.368], [4.126, 9.307, 15.779], [5.702, 6.305, 5.358], [0.569, 0.496, 10.987], [4.897, 6.714, 9.8], [7.134, 6.383, 6.23], [2.803, 1.7, 12.981], [3.78, 4.45, 5.103], [2.109, 9.531, 5.243], [1.842, 8.138, 6.084], [5.511, 2.351, 7.757], [4.546, 8.659, 11.648], [2.535, 3.349, 7.057], [4.111, 5.93, 5.754], [8.671, 3.31, 10.186], [6.579, 3.515, 7.534], [0.403, 9.162, 13.036], [0.426, 1.533, 9.764], [5.916, 2.491, 15.815], [4.278, 10.149, 11.026], [8.556, 8.46, 9.749], [4.159, 5.885, 7.378], [8.142, 3.76, 7.256], [2.794, 3.078, 8.626], [10.161, 9.931, 11.815], [4.474, 7.006, 11.328], [7.925, 10.285, 13.712], [8.94, 2.442, 6.655], [2.239, 0.499, 5.941], [9.228, 8.556, 6.598], [8.087, 7.658, 5.828], [5.133, 6.892, 8.221], [8.111, 5.044, 6.231], [3.501, 2.99, 5.792], [4.367, 2.756, 8.826], [4.866, 2.257, 6.282], [10.238, 5.97, 11.82], [2.849, 6.98, 5.435], [8.172, 4.415, 11.24], [3.508, 9.333, 8.116], [3.264, 0.193, 7.222], [6.653, 6.576, 7.773], [2.259, 8.384, 7.653], [8.13, 6.995, 10.327], [2.903, 6.72, 11.643], [8.794, 0.127, 12.354], [5.525, 1.334, 14.727], [0.204, 7.961, 6.141], [2.347, 4.386, 9.425], [7.785, 1.951, 10.288], [2.658, 9.702, 15.266], [4.124, 1.854, 14.057], [10.251, 2.895, 10.428], [8.663, 4.085, 8.767], [6.855, 0.68, 9.868], [3.498, 9.823, 9.646], [8.93, -0.239, 14.928], [8.651, 5.969, 11.512], [1.88, 1.829, 9.165], [9.824, 8.844, 10.666], [9.102, 10.183, 6.346], [2.8, 1.732, 5.01], [9.939, 0.973, 8.575], [10.85, 8.536, 22.966], [5.621, 0.522, 19.651], [9.112, 5.802, 19.693], [7.35, 3.289, 22.969], [1.987, 8.498, 18.824], [2.103, 4.582, 23.34], [3.85, 1.813, 21.579], [5.506, 8.468, 19.362], [10.848, 9.788, 21.383], [3.85, 3.287, 22.966], [5.601, 1.423, 17.806], [10.913, 9.663, 19.264], [1.864, 2.285, 16.163], [9.04, 7.032, 17.775], [9.1, 2.143, 23.393], [3.85, 7.064, 21.581], [7.351, 7.063, 21.58], [9.098, 9.832, 23.341], [9.1, 5.951, 21.868], [9.117, 10.962, 19.724], [10.851, 7.066, 21.577], [2.099, 2.141, 23.391], [10.914, 3.88, 16.137], [10.309, 7.853, 16.514], [10.94, 10.887, 17.664], [10.877, 4.396, 19.354], [3.85, 8.537, 22.968], [5.599, 2.141, 23.392], [2.061, 10.949, 19.775], [4.68, 8.212, 14.689], [10.849, 1.815, 21.58], [2.05, 5.713, 19.759], [7.396, 8.126, 17.748], [5.6, 7.391, 23.393], [3.784, 9.441, 19.15], [7.349, 9.787, 21.384], [10.849, 4.538, 21.386], [7.386, 10.889, 17.729], [7.324, 9.504, 19.212], [8.921, 1.831, 18.138], [7.351, 8.536, 22.968], [2.16, 3.247, 19.509], [1.984, 4.908, 15.624], [5.596, 4.582, 23.341], [9.096, 4.583, 23.343], [5.616, 5.403, 19.596], [7.35, 1.814, 21.581], [4.134, 2.976, 17.942], [9.102, 7.391, 23.393], [5.6, 0.701, 21.868], [9.088, 2.668, 16.239], [5.214, 10.579, 15.775], [3.85, 4.537, 21.383], [3.684, 4.587, 19.254], [7.492, 4.47, 19.349], [2.098, 0.702, 21.865], [9.098, 3.264, 19.586], [5.6, 5.952, 21.868], [5.599, 9.831, 23.341], [9.098, 0.702, 21.868], [7.349, 4.536, 21.385], [4.088, 8.483, 17.19], [2.148, 1.777, 18.116], [2.098, 9.832, 23.339], [3.738, 10.948, 17.811], [10.693, 5.42, 17.575], [3.85, 9.786, 21.383], [10.85, 3.287, 22.969], [6.39, 7.149, 14.009], [2.099, 5.952, 21.868], [2.098, 7.391, 23.393], [7.658, 5.372, 17.563], [7.773, 6.812, 15.522], [9.858, 7.093, 14.275], [1.408, 1.315, 13.639], [0.578, 0.231, 15.341], [1.911, 6.964, 16.737], [3.91, 3.982, 15.767], [9.313, 8.44, 19.221], [2.734, 3.102, 12.23], [7.963, 6.374, 12.918], [1.583, 7.179, 14.538], [6.981, 2.823, 18.349], [5.377, 6.352, 12.456], [7.649, 4.384, 15.515], [9.746, 4.906, 14.864], [10.832, 2.874, 18.023], [5.709, 6.752, 17.34], [2.567, 8.459, 13.23], [1.676, 4.839, 11.369], [3.728, 5.605, 17.536], [6.764, 0.989, 13.758]]}, "run_times": ["melt and quench of 2 cells with the learned potential PET-MAD, 64 runs (164 atoms): 2,331 to 5,099 s each on 4 vCPUs (AMD EPYC, Intel Xeon).", "r²SCAN relaxation in VASP, 128 runs (164 atoms): 930 to 4,250 s each on 16 vCPUs (AMD EPYC, Intel Xeon).", "HSE06 single point in VASP, 4 runs (164 atoms): 1,273 to 1,551 s each on 16 vCPUs (AMD EPYC)."]}